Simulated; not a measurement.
{"formula": "Fr2LiGaF6", "space_group": "P-3m1", "property": "electric field gradients and quadrupole couplings", "method": {"name": "r²SCAN", "program": "dft", "known_error": "In our tests on 74 crystals, 83 quadrupole couplings of various elements lay typically 10% from the measured ones, and within 25% four times in five, though small ones can be far off."}, "notes": ["The gradients are for atoms at rest. Vzz is the tensor's principal value of largest size. A coupling is the size of eQVzz/h, for the isotope's tabulated quadrupole moment Q (Stone, IAEA, INDC(NDS)-0833, 2021).", "We haven't compared a gradient at Fr with measurement, so the known error doesn't cover it.", "The values leave out spin–orbit coupling.", "The remaining notes are on the crystal's structure and ground state.", "Nearly all the compounds of Fr from which the hull is built are copies of like elements' compounds, so a missing competing phase is likelier than usual.", "The gap of a halide in r²SCAN is typically 25 to 35% too narrow, by our tests.", "With spin–orbit coupling a gap in r²SCAN is usually too narrow, so it needn't be nearer the real one than the gap without."], "structure": {"cell": {"a": 6.377, "c": 5.077}, "sites": [["Fr", "2d", "1/3", "2/3", 0.2288], ["Li", "1a", 0, 0, 0], ["Ga", "1b", 0, 0, 0.5], ["F", "6i", 0.1356, 0.8644, 0.73]], "relaxed_in": "r²SCAN", "starting_structure": "a guess, made by putting other elements into another crystal's structure, with its cell estimated from like compounds, by learned potentials and a fit to DFT's volumes"}, "values": {"sites": {"Fr": {"Vzz_1e21_V_per_m2": 9.99, "asymmetry": 0.0}, "Li": {"Vzz_1e21_V_per_m2": 0.105, "asymmetry": 0.0, "isotope": "7Li", "quadrupole_coupling_size_MHz": 0.102, "highest_NQR_line_MHz": 0.051}, "Ga": {"Vzz_1e21_V_per_m2": -1.93, "asymmetry": 0.0, "Vzz_axis": "along c", "isotope": "69Ga", "quadrupole_coupling_size_MHz": 7.96, "highest_NQR_line_MHz": 3.98}, "F": {"Vzz_1e21_V_per_m2": 7.94, "asymmetry": 0.25}}}, "ground_state": {"method": "r²SCAN", "program": "dft", "energy_above_hull_meV_per_atom": 0, "magnetic_order": "none"}, "notes_on_the_results": {"notes": ["By Löwdin's projections, Ga's p orbital along the axis of Vzz holds 0.41 electrons, and the two across it 0.40 each on average. These counts move charge from anions to cations, so they compare only between sites with like neighbours, and to about 0.03 electron. In our tests an imbalance of under 0.2 electron followed the gradient poorly."]}, "run_times": {"this_property": ["r²SCAN single point with electric field gradients (10 atoms, 243 k-points): 16 s on 4 vCPUs (Intel Xeon).", "r²SCAN single point (10 atoms, 243 k-points): 11 s on 4 vCPUs (Intel Xeon).", "Together these used 1.8 vCPU-minutes."]}}